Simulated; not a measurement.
{"material": "amorphous C₆₆H₃₄ at 2.547 g/cm³", "family": "covalent amorphous films", "design": {"base": "C", "second": "H", "second_percent": 34, "third": null, "third_percent": 0, "fourth": null, "fourth_percent": 0, "packing": 95}, "nominal_atomic_percent": {"C": 66.0, "H": 34.0}, "method": "One cell of this glass, which learned potentials quenched from the melt and DFT then relaxed. One cell's values scatter about the glass's. Springs hindered gas molecules from forming while it was hot, and where there is Si they also hinder any O from bonding to C or H. The density is an input. So fast a quench leaves far more dangling bonds than a real film has, and the composition may really crystallise or unmix. VASP then calculated the cells in r²SCAN+rVV10 at one k-point, without spin. A cell counts as relaxed if no force is over 0.15 eV/Å. A learned potential proposes how the ions follow a strain or a field, and directions in which it slides are pinned. That can leave one cell's modulus a fifth too high. The moduli are Voigt's averages, an upper bound. Neighbours are counted within 0.4 Å of the sum of their covalent radii but not across four-membered rings, and their means are over the atoms other than hydrogen. The mean bond length averages each kind of bond's median, and leaves out bonds to hydrogen. The formation energy is from the elements' crystals and molecules, whose runs had their own cutoff and k-meshes, with no correction. The electrons' responses are plain r²SCAN's. The spectrum is of independent electrons on a finer mesh, with the empty bands raised by HSE06's shift. The index is at 633 nm, from ε∞ in a finite field, with that spectrum's dispersion. A defect's absorption can pull a cell's index below √ε∞.", "check_against_measurements": {"summary": "Against measurements on deposited films, at their measured densities, this method's mean error, and its root-mean-square error in a change, were: Young's modulus 15% high and 31% (9 cases, and 4 with no value); index 31% high and 76% (10 cases, and 7 with no value); dielectric constant κ 4% low and 23% (13 cases, and 1 with no value). Over amorphous materials of all sorts, they were 1% high and 2% for 50 bond lengths, and 1% high and 13% for 53 coordination numbers. The index did no better than predicting no change. No formation energy or thermal conductivity was compared.", "properties": {"Young's modulus": {"bar": "missed, with an error in a change of 31%, against a bar of 22% and 143% for predicting no change", "least_change_taken_as_resolved": "37%"}, "dielectric constant κ": {"bar": "missed, with an error in a change of 23%, against a bar of 15% and 40% for predicting no change", "least_change_taken_as_resolved": "27%"}, "mean bond length": {"bar": "missed, with an error in a change of 2.7% among films, against a bar of 2% and 22% for predicting no change", "least_change_taken_as_resolved": "4%"}, "mean coordination number": {"bar": "missed, with an error in a change of 13% (15% among films), against a bar of 10% and 69% for predicting no change", "least_change_taken_as_resolved": "17%"}}, "failed": {"refractive index": "an error in a change of 76%, against a bar of 3.5% and 18% for predicting no change"}}, "atoms_in_the_cell": {"C": 86, "H": 44}, "density_g_per_cm3": 2.547, "youngs_modulus_gpa": 397.413, "mean_coordination": 3.605, "mean_bond_length_angstrom": 1.496, "formation_energy_ev_per_atom": 0.331, "pressure_gpa": 22.667, "bulk_modulus_gpa": 257.507, "shear_modulus_gpa": 159.889, "hse06_gap_between_levels_at_gamma_ev": 0.305, "failures": ["It gave no response to a field. Its gap in r²SCAN is under 0.25 eV, which is too narrow for a finite field."], "structure_from_the_learned_potential": {"cubic_cell_side_angstrom": 8.889, "positions_angstrom": {"C": [[5.648, 7.427, 8.477], [8.188, 7.674, 6.142], [8.102, 5.655, 7.423], [6.792, 2.773, 5.17], [1.606, 2.286, 5.881], [6.314, 2.452, 6.436], [6.381, 3.787, 8.591], [4.521, 1.708, 0.938], [8.128, 7.014, 7.331], [7.016, 0.68, 1.075], [7.925, 7.692, 8.562], [3.017, 1.349, 3.38], [8.515, 3.379, 7.184], [5.084, 8.166, 2.148], [4.65, 4.562, 5.928], [2.252, 0.439, 2.817], [2.298, 3.018, 1.714], [8.343, 7.138, 4.773], [3.202, 2.705, 2.822], [1.67, 4.203, 1.586], [8.296, 4.694, 1.274], [7.002, 2.95, 2.122], [7.089, 6.713, 4.129], [0.611, 0.771, 8.048], [5.186, 4.485, 8.44], [4.537, 0.399, 7.179], [4.311, 8.184, 6.178], [0.477, 6.052, 4.586], [2.402, 7.894, 3.026], [4.538, 2.44, 2.087], [3.905, 0.996, 4.477], [8.312, 2.506, 4.886], [5.775, 1.088, 0.291], [4.383, 3.409, 4.906], [3.112, 3.635, 4.043], [7.797, 1.81, 1.612], [5.181, 7.032, 5.719], [0.317, 3.643, 4.466], [5.777, 2.516, 2.87], [8.01, 0.157, 6.151], [3.208, 6.646, 7.994], [2.994, 5.048, 3.536], [1.779, 5.109, 2.698], [5.876, 7.466, 4.421], [3.294, 1.432, 0.227], [1.832, 3.431, 4.951], [4.291, 5.88, 5.448], [1.959, 7.451, 8.24], [2.956, 5.17, 7.821], [5.013, 1.725, 6.484], [1.535, 7.402, 0.793], [7.154, 5.879, 3.085], [4.849, 7.34, 3.356], [0.593, 8.503, 1.26], [0.116, 1.65, 2.492], [5.606, 0.005, 8.118], [8.342, 5.486, 2.439], [8.587, 1.313, 3.888], [3.11, 6.16, 4.603], [4.254, 2.055, 5.44], [3.235, 0.714, 7.963], [3.997, 7.752, 1.157], [8.738, 1.021, 6.837], [7.115, 2.894, 7.613], [5.759, 3.277, 4.171], [1.758, 6.42, 5.305], [6.589, 8.252, 1.687], [4.14, 4.336, 7.378], [0.649, 5.722, 3.125], [3.466, 7.517, 3.975], [0.101, 2.293, 6.23], [1.96, 8.878, 7.679], [1.977, 1.857, 0.87], [6.814, 7.278, 0.543], [8.457, 4.7, 6.513], [1.031, 2.083, 8.672], [8.551, 8.86, 0.121], [0.554, 4.23, 0.669], [3.485, 8.569, 5.051], [1.244, 0.831, 1.846], [6.95, 4.045, 1.051], [2.709, 7.267, 1.717], [4.377, 6.784, 0.099], [0.499, 3.301, 8.429], [8.844, 4.819, 5.209], [4.762, 5.428, 0.516]], "H": [[7.219, 8.029, 2.533], [6.518, 0.133, 7.524], [6.848, 6.247, 0.834], [5.989, 6.713, 6.341], [3.742, 8.63, 0.618], [0.243, 3.809, 3.425], [7.698, 0.699, 3.788], [1.675, 7.467, 5.529], [4.798, 5.246, 1.573], [4.874, 6.303, 3.063], [5.976, 6.835, 7.658], [5.737, 4.601, 6.048], [1.991, 4.26, 5.626], [8.713, 7.985, 4.191], [7.398, 0.567, 5.38], [5.946, 1.957, 8.589], [0.025, 8.069, 2.081], [2.757, 4.804, 8.829], [8.224, 2.217, 0.714], [0.541, 2.634, 2.516], [2.238, 2.323, 6.756], [2.054, 4.926, 7.282], [7.419, 2.002, 8.149], [1.196, 6.932, 7.685], [6.16, 8.516, 4.564], [4.822, 0.281, 2.422], [1.841, 8.757, 6.621], [6.239, 4.744, 1.429], [4.909, 0.812, 4.079], [3.819, 3.296, 7.461], [1.773, 1.347, 5.384], [0.947, 6.494, 0.857], [1.443, 7.527, 3.368], [2.45, 8.761, 5.303], [2.846, 6.207, 1.821], [6.044, 1.484, 3.141], [7.591, 3.414, 2.898], [0.468, 0.699, 4.341], [7.836, 5.3, 8.378], [6.068, 4.305, 3.954], [6.231, 5.662, 2.597], [3.852, 5.129, 2.878], [3.595, 7.257, 6.991], [1.712, 5.948, 6.257]]}}, "structure_relaxed_by_dft": {"cubic_cell_side_angstrom": 8.889, "positions_angstrom": {"C": [[5.657, 7.413, 8.463], [8.165, 7.664, 6.161], [8.072, 5.63, 7.459], [6.811, 2.775, 5.173], [1.628, 2.308, 5.87], [6.32, 2.477, 6.437], [6.402, 3.793, 8.572], [4.568, 1.701, 0.934], [8.108, 6.998, 7.354], [7.102, 0.652, 1.032], [7.91, 7.674, 8.582], [3.037, 1.372, 3.355], [8.534, 3.374, 7.194], [5.099, 8.152, 2.151], [4.634, 4.575, 5.947], [2.251, 0.46, 2.825], [2.334, 3.052, 1.694], [8.308, 7.154, 4.769], [3.239, 2.73, 2.796], [1.661, 4.222, 1.609], [8.281, 4.703, 1.285], [7.009, 2.955, 2.115], [7.056, 6.689, 4.166], [0.639, 0.783, 8.051], [5.191, 4.422, 8.451], [4.564, 0.461, 7.156], [4.23, 8.218, 6.212], [0.445, 6.081, 4.598], [2.402, 7.912, 3.024], [4.576, 2.439, 2.084], [3.93, 1.013, 4.447], [8.324, 2.518, 4.888], [5.815, 1.065, 0.266], [4.391, 3.438, 4.894], [3.131, 3.658, 4.028], [7.822, 1.827, 1.605], [5.124, 7.052, 5.759], [0.311, 3.663, 4.468], [5.805, 2.506, 2.873], [8.039, 0.157, 6.155], [3.227, 6.486, 8.028], [2.981, 5.075, 3.571], [1.755, 5.13, 2.724], [5.834, 7.436, 4.453], [3.324, 1.443, 0.23], [1.837, 3.454, 4.93], [4.18, 5.918, 5.607], [2.012, 7.414, 8.223], [2.932, 5.038, 7.837], [5.022, 1.759, 6.464], [1.555, 7.398, 0.775], [7.128, 5.841, 3.117], [4.835, 7.326, 3.369], [0.619, 8.51, 1.246], [0.127, 1.662, 2.49], [5.622, 8.886, 8.079], [8.313, 5.493, 2.456], [8.582, 1.319, 3.882], [3.06, 6.19, 4.646], [4.243, 2.081, 5.426], [3.261, 0.753, 7.957], [4.02, 7.72, 1.149], [8.781, 1.019, 6.829], [7.141, 2.88, 7.618], [5.772, 3.27, 4.177], [1.716, 6.462, 5.316], [6.601, 8.232, 1.696], [4.142, 4.252, 7.406], [0.627, 5.755, 3.14], [3.457, 7.528, 3.982], [0.128, 2.302, 6.227], [1.996, 8.878, 7.68], [2.007, 1.867, 0.87], [6.805, 7.267, 0.552], [8.456, 4.694, 6.534], [1.071, 2.097, 8.661], [8.509, 0.008, 0.161], [0.548, 4.243, 0.69], [3.474, 8.623, 5.015], [1.255, 0.853, 1.839], [6.952, 4.051, 1.053], [2.715, 7.283, 1.718], [4.415, 6.718, 0.107], [0.525, 3.306, 8.434], [8.81, 4.834, 5.225], [4.784, 5.37, 0.581]], "H": [[7.222, 7.991, 2.546], [6.525, 0.122, 7.477], [6.747, 6.22, 0.828], [5.941, 6.752, 6.371], [3.802, 8.576, 0.569], [0.208, 3.839, 3.429], [7.69, 0.708, 3.78], [1.631, 7.52, 5.51], [4.412, 4.99, 1.52], [4.857, 6.294, 3.055], [6.007, 6.8, 7.672], [5.717, 4.667, 6.061], [2.005, 4.293, 5.592], [8.662, 7.998, 4.17], [7.455, 0.567, 5.367], [5.98, 1.922, 8.555], [0.074, 8.055, 2.075], [2.658, 4.585, 8.783], [8.233, 2.231, 0.712], [0.557, 2.643, 2.54], [2.268, 2.349, 6.742], [2.076, 4.841, 7.201], [7.451, 1.997, 8.157], [1.225, 6.941, 7.659], [6.145, 8.481, 4.596], [4.82, 0.27, 2.407], [1.875, 8.764, 6.621], [6.207, 4.751, 1.41], [4.936, 0.825, 4.057], [3.873, 3.193, 7.45], [1.803, 1.375, 5.362], [0.957, 6.494, 0.86], [1.444, 7.533, 3.358], [2.433, 8.815, 5.241], [2.841, 6.224, 1.864], [6.06, 1.47, 3.133], [7.596, 3.421, 2.887], [0.455, 0.698, 4.342], [7.925, 5.289, 8.443], [6.113, 4.296, 3.989], [6.203, 5.621, 2.628], [3.845, 5.206, 2.928], [3.548, 7.627, 6.808], [1.68, 6.011, 6.283]]}}, "run_times": ["melt and quenches on learned NEPs in LAMMPS, and an anneal on PET-MAD-S 1.6, 6 runs (129 to 130 atoms): 7,716 to 8,298 s each on 4 vCPUs (AMD EPYC).", "r²SCAN+rVV10 relaxation in VASP, 6 runs (129 to 130 atoms): 382 to 1,100 s each on 16 vCPUs (AMD EPYC).", "a step, with no result, 4 runs: 64 to 3,761 s each on 16 vCPUs (AMD EPYC).", "r²SCAN+rVV10 elastic constants in VASP, 6 runs (129 to 130 atoms): 673 to 1,061 s each on 16 vCPUs (AMD EPYC).", "HSE06 levels in VASP, 4 runs (129 to 130 atoms): 75 to 560 s each on 16 vCPUs (AMD EPYC).", "r²SCAN optical spectrum in VASP, 4 runs (129 to 130 atoms): 302 to 661 s each on 16 vCPUs (AMD EPYC, Intel Xeon)."]}